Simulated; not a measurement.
{"formula": "Ba2CuAuP2", "space_group": "P-6m2", "property": "Bader charges", "method": {"name": "r²SCAN+rVV10, with Bader's analysis of the density", "program": "our DFT code", "known_error": "In our tests on over 100 crystals, our DFT code's and VASP's mean charges of an element differed by 0.01 e in the median, and by about 0.3 e at most, in perchlorates, where our DFT code's match a calculation with all the electrons."}, "notes": ["Sites are numbered by element in the order of the structure's list, and are given only where an element's atoms differ by 0.05 e or more.", "A Bader charge is not an oxidation state: in a salt it's usually smaller, and in an alloy it also counts how the atoms share the space.", "Our own script averages the atoms' charges, and gives any maximum of the density on a bond between two like atoms of a non-metal or metalloid to those atoms.", "Electrons between the atoms, as in an electride, count as an atom's unless the density has a maximum there.", "The values leave out spin–orbit coupling."], "values": {"mean_charges_e": {"Ba": 1.32, "Cu": -0.01, "Au": -0.56, "P": -1.04}, "charges_of_unlike_sites_e": {"P1": -0.76, "P2": -1.31}, "mean_basin_volumes_Å3": {"Ba": 25.6, "Cu": 17.8, "Au": 25.1, "P": 25.7}}, "structure": {"cell": {"a": 4.296, "c": 9.117}, "sites": [["Ba", "2g", 0, 0, 0.2455], ["Cu", "1c", "1/3", "2/3", 0], ["Au", "1f", "2/3", "1/3", 0.5], ["P", "1d", "1/3", "2/3", 0.5], ["P", "1e", "2/3", "1/3", 0]], "relaxed_in": "r²SCAN+rVV10", "starting_structure": "a calculated one from the Open Quantum Materials Database"}, "ground_state": {"method": "r²SCAN+rVV10", "program": "our DFT code", "energy_above_hull_meV_per_atom": 15, "magnetic_order": "none"}, "run_times": {"this_property": ["Our DFT code, r²SCAN+rVV10 single point with Bader charges (6 atoms, 864 k-points): 23 s on 4 vCPUs (AMD EPYC)."]}}